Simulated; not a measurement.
{"formula": "Cs3PaCl8", "space_group": "I-42m", "property": "refractive index and optical absorption", "method": {"name": "r²SCAN+rVV10 by independent particles, moved to HSE06's gap, without excitons, local fields, phonons or spin–orbit coupling", "program": "dft", "known_error": "In our tests on 54 crystals with direct gaps over 1.2 eV, it missed the refractive index measured below the gap by 3% on average, while Abbe numbers were about a quarter too high, and absorption near the edge was often only half the measured."}, "notes": ["If p, d or f levels of Pa form a band edge, spin–orbit coupling mixes them, which can brighten a weak or forbidden transition, though not one that parity forbids. r²SCAN+rVV10 misplaces the f levels of Pa, so the transitions from or to them are unreliable.", "The onsets share the error of HSE06's gap. In our three tests on gaps that end in an empty f level, HSE06 without spin–orbit coupling lay 0 to 1.1 eV above the measured optical gap.", "The remaining notes are on the crystal's structure and ground state.", "Few compounds of Pa have been made, so a missing competing phase is likelier than usual.", "Where empty 5f levels set the gap, that in r²SCAN+rVV10 can be far narrower than a hybrid functional's, and we haven't tested it against measurement.", "With spin–orbit coupling a gap in r²SCAN+rVV10 is usually too narrow, so it needn't be nearer the real one than the gap without."], "caution": "Some of these results are doubtful; see the notes after them.", "structure": {"cell": {"a": 8.49, "c": 11.507}, "sites": [["Cs", "2a", 0, 0, 0], ["Cs", "4d", 0, 0.5, 0.25], ["Pa", "2b", 0, 0, 0.5], ["Cl", "8i", 0.131, 0.131, 0.3054], ["Cl", "8i", 0.2131, 0.2131, 0.5645]], "relaxed_in": "r²SCAN+rVV10", "starting_structure": "a calculated one from the Alexandria database"}, "values": {"refractive_index_at_long_wavelengths": 1.77, "electronic_permittivity": 3.13, "refractive_index_at_589_nm": 1.83, "refractive_index_at_589_nm_by_polarisation": {"across c": 1.82, "along c": 1.87}, "birefringence_at_long_wavelengths": 0.035, "birefringence_at_589_nm": 0.055, "abbe_number": 13, "onset_of_direct_absorption_at_1_per_μm_eV": 3.2, "onset_above_band_gap_eV": 0.07, "onset_of_direct_absorption_at_10_per_μm_eV": 3.72, "direct_absorption_at_589_nm_per_μm": 0, "efficiency_of_an_ideal_solar_cell_0.5_μm_thick_by_direct_absorption_percent": 2.9}, "ground_state": {"method": "r²SCAN+rVV10", "program": "dft", "energy_above_hull_meV_per_atom": 58, "magnetic_order": "none"}, "notes_on_the_results": {"notes": ["Every transition is moved up by 1.12 eV, which makes the least direct gap 3.14 eV, as in HSE06. That is also its band gap, to within 0.02 eV.", "The transition across r²SCAN+rVV10's least direct gap, at Γ, is weak: its Kane energy 2|p|²/m is 0.01 eV, as a mean over polarisations (0.02 across c and 0.00 along c). That is summed over the 2 transitions within about 0.03 eV of the lowest. No transition at that point up to 3.0 eV higher has a mean Kane energy of 1 eV.", "The polarisations' onsets lie close together: their spread, from where one reaches 1 per μm to where all do, is 0.04 eV.", "Up to 10 eV, the mean ε₂, smoothed by 0.1 eV, has peaks of 2.9 at 4.0 eV, 0.91 at 6.2 eV and 2.0 at 7.8 eV.", "Sunlight (AM1.5G) offers 1.2 mA/cm² above the band gap of 3.13 eV, of which a film 500 nm thick on a mirror, with no reflection at its front, absorbs 1.1. With only the radiative loss of a perfect absorber with that gap, a film's efficiency would be 2.9%.", "Spin–orbit coupling, which is left out, narrows the least direct gap by 0.25 eV, and may move the onsets by as much."]}, "run_times": {"this_property": ["HSE06 single point with band energies (12 atoms, 3×3×3 k-mesh, bands at 4 k-points): 1.9 min on 16 vCPUs (Intel Xeon).", "r²SCAN+rVV10 single point with independent-particle optics (12 atoms, 75 k-points, 131 bands, k·p interpolation between the k-points): 61 s on 4 vCPUs (Intel Xeon).", "r²SCAN+rVV10 single point with independent-particle optics (12 atoms, 75 k-points, 1 k-point for the optics, 37 empty bands): 69 s on 4 vCPUs (Intel Xeon).", "Together these used 40 vCPU-minutes."]}}